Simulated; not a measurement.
{"formula": "Cr0.75Fe0.25B4", "space_group": "Pnnm", "property": "random alloy", "of": {"alloy": "Cr1-xFexB4", "x": 0.25}, "method": {"name": "r²SCAN on a special quasirandom cell of 80 atoms, at 0 K and without the entropy of mixing", "program": "The DFT code, and icet 4.0 for the arrangement", "known_error": "We have no test on such alloys, and in our tests on eight alloys of two metals, the mixing energy missed the measured or fitted one by 17 meV per atom on average, and by 48 in Cu–Au."}, "notes": ["Those differ slightly, which adds to the error of any difference between the runs, and can by itself fail a check.", "In our tests two codes' mixing energies differed by up to 1.3 meV per atom, which here would be 0.03 eV in the interaction parameter.", "In our tests on metals, r²SCAN made strong magnets' moments 14% too large on average, and gave moments to many that have no magnetic order, which can also shift a mixing energy.", "The cell holds only 4 Fe atoms, so it is a rough stand-in for a random alloy.", "The distances are means over each shared site's 12 nearest atoms.", "The formation energy is relative to antiferromagnetic bcc Cr, ferromagnetic bcc Fe and α-rhombohedral B.", "Our list of phases has no other structure of this formula, so none was compared.", "r²SCAN puts the magnetic metals Cr, Fe and Co too low in energy beside many of their compounds, so one that has been made can seem unstable, most of all where that element is among its competing phases. In our tests, the formation energies of CoSb, Co₂P, Zr₂Co, HfCo₂, FeGe, FeSi and Cr₃Si lay about 0.1 to 0.2 eV per atom above measured ones, but those of Pt's alloys with Cr or Fe (CrPt₃, FePt, FePt₃ and Fe₃Pt) lay about as far below."], "values": {"mixing_energy_meV_per_atom": 0.5, "interaction_parameter_eV_per_shared_site": 0.015, "formation_energy_eV_per_atom": -0.226, "net_spin_moment_μB_per_atom": 0.02, "mean_sizes_of_spin_moments_in_atomic_spheres_μB": {"Cr": 0.13, "Fe": 0.21}, "density_g_per_cm3": 4.4, "volume_Å3_per_atom": 7.27, "volume_above_vegards_law_percent": 0.3, "mean_nearest_neighbour_distances_Å": {"Cr–B": 2.16, "Fe–B": 2.16}}, "structure": {"cell": {"a": 4.664, "b": 5.392, "c": 2.89}, "sites": [[{"Cr": 0.75, "Fe": 0.25}, "2a", 0, 0, 0], ["B", "4g", 0.1637, 0.3689, 0], ["B", "4g", 0.2303, 0.6826, 0]], "relaxed_in": "r²SCAN", "starting_structure": "one between the relaxed CrB4 and FeB4, both begun in the structure of CrB4, which is a calculated one from the Materials Project"}, "ground_state": {"method": "r²SCAN", "program": "dft", "energy_above_hull_meV_per_atom": 4}, "notes_on_the_results": {"notes": ["Among measured and predicted phases the hull is of CrB4 (Pnnm), B and FeB (Cmcm), and lies 3 meV per atom below the end members in this structure, from which the mixing energy is taken.", "The mixing energy takes the end members on the cell's own k-points, and would be 0.6 meV per atom with them on their usual meshes. In our tests on small cells of metals, the k-points left errors of up to 4 meV per atom in the mixing energy.", "The cell's spins were started in the ferromagnetic order that was found for FeB4. No other start was tried, so a lower state may exist, and a real alloy's spins may be disordered. The mixing energy is taken from each end member's own lowest state, which for CrB4 has no moments.", "The structure is the supercell's average, in CrB4's symmetry, and the atoms lie up to 0.12 Å from its sites. A learned potential took the relaxation's first steps, and DFT finished it."]}, "run_times": {"this_property": ["r²SCAN single point, 35 runs (10 atoms): from 6 s (504 k-points, light settings) to 23 s (384 k-points, spin-polarised, light settings) on 4 vCPUs, summing to 6.4 min.", "r²SCAN single point, 43 runs (spin-polarised): from 5 s (10 atoms, 450 k-points, light settings) to 7.6 min (80 atoms, 150 k-points) on 16 vCPUs, summing to 14 min.", "r²SCAN relaxation, 22 runs: from 4 s (10 atoms, 540 k-points, 6 steps) to 6.6 min (80 atoms, 64 k-points, spin-polarised, 6 steps) on 16 vCPUs (AMD EPYC), summing to 14 min.", "r²SCAN single point with band energies, 3 runs (10 atoms): from 6 s (588 k-points, bands at 470 k-points) to 17 s (1,232 k-points, bands at 490 k-points, spin-polarised) on 16 vCPUs (AMD EPYC), summing to 34 s.", "r²SCAN single point with band energies, 2 runs (10 atoms, 588 k-points): 6 s (bands at 25 k-points) and 9 s (bands at 40 k-points) on 4 vCPUs (AMD EPYC).", "The learned potential PET-OMat, first guess at the structure, which DFT may not use (10 atoms): 5 s on 4 vCPUs (AMD EPYC).", "r²SCAN single point (10 atoms, 400 k-points, spin-polarised, light settings): 61 s on 16 vCPUs (AMD EPYC).", "The learned potential PET-OMat, relaxations of the shaken end members, with the choice of their supercell (80 atoms): 18 s on 4 vCPUs (AMD EPYC).", "icet and the learned potential PET-OMat, search for a special quasirandom structure, and its relaxation to start DFT from (80 atoms): 20 s on 4 vCPUs (AMD EPYC).", "Together these used 8.5 vCPU-hours.", "Its runs, timed or not, include those on its pure end members."]}}